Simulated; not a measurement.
{"formula": "BiCu3Cr4O12", "space_group": "Im-3", "property": "plasma frequency and Fermi velocity", "method": {"name": "r²SCAN+U (U = 3 eV on Cu and 1 eV on Cr)", "program": "The DFT code and BoltzTraP2 26.3.1", "known_error": "In our tests on 28 metals, its plasma frequencies missed the measured ones by 13% in the median and were mostly too high, most of all in the magnets Fe and FeSn, at 1.7 and 2.6 times the measured."}, "notes": ["BoltzTraP2 interpolated the bands from 76 irreducible k-points. The sums over the Fermi surface are at 300 K, without spin–orbit coupling. The plasma frequency is Drude's, unscreened. All electrons are taken to have one mean free path λ, which isn't calculated. Correlations that make electrons heavier are left out.", "These figures depend on the U, and this method can leave a real Mott insulator metallic.", "These are the figures of the magnetic order that is given, and can change much with that order.", "The remaining notes are on the crystal's structure and ground state.", "r²SCAN+U can choose the wrong magnetic order, or give one to a crystal that really has none."], "caution": "The crystal's structure or ground state is in some doubt; see the notes after the results.", "values": {"plasma_frequency_eV": 1.5, "rms_fermi_velocity_1e5_m_per_s": 2.09, "resistivity_times_mean_free_path_1e-16_ohm_m2": 48.1, "spin_polarisation_of_current_percent": 100}, "structure": {"cell": {"a": 7.305}, "sites": [["Bi", "2a", 0, 0, 0], ["Cu", "6b", 0, 0.5, 0.5], ["Cr", "8c", 0.25, 0.25, 0.25], ["O", "24g", 0, 0.1804, 0.3015]], "relaxed_in": "r²SCAN+U (U = 3 eV on Cu and 1 eV on Cr)", "starting_structure": "a calculated one from the Alexandria database"}, "ground_state": {"method": "r²SCAN+U", "program": "dft", "energy_above_hull_meV_per_atom": 32, "magnetic_order": "ferrimagnetic"}, "notes_on_the_results": {"notes": ["The mean plasma frequency is 1.50 eV for the majority spin and 0.00 eV for the minority spin, which add in squares. In these sums the two spins have 0.19 and 0.00 states per eV and atom. With one relaxation time, the current's spin polarisation is 100%, in favour of the majority spin.", "The remaining notes are on the crystal's structure and ground state.", "The ground state's Fermi level lies about 0.9 eV below a gap of about 1.0 eV, with 3 holes between them for every 20 atoms.", "The crystal comes out as a metal with its U, which suits insulators: a U favours moments, and an order of charges or orbitals that would open a gap can be missed."]}, "run_times": {"this_property": ["r²SCAN+U single point with band energies, 3 runs (20 atoms, 8×8×8 k-mesh, spin-polarised): from 15 s (bands at 35 k-points) to 55 s (bands at 320 k-points) on 16 vCPUs (AMD EPYC), summing to 85 s.", "BoltzTraP2, band interpolation and Boltzmann transport, 2 runs (20 atoms, 10 bands): 5 s (35 irreducible k-points) and 6 s (76 irreducible k-points) on 4 vCPUs (AMD EPYC).", "Together these used 23 vCPU-minutes."]}}